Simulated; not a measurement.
{"formula": "CsPbSeF", "space_group": "R-3m", "property": "band gap", "method": {"name": "HSE06, without phonons or spin–orbit coupling, but for the values that name the coupling", "program": "dft", "known_error": "In our tests on ten halides of Tl or Pb, HSE06 without spin–orbit coupling missed the measured gap by 0.3 eV on average, either way."}, "notes": ["HSE06's band edges were sought on its k-mesh, at points where the ground state's bands lie at or near their edges, and where its own levels pointed to a narrower gap. So a place that symmetry doesn't fix is usually taken from those bands, and is only rough.", "The change that spin–orbit coupling makes to the gap is from HSE06 made self-consistent with it.", "In our tests on five halides of Tl or Pb, HSE06's gap with the coupling was 0.4 to 1.0 eV narrower than the measured one.", "Coordinates of k are in the reciprocal axes of the conventional cell."], "values": {"band_gap_eV": 2.2, "gap_type": "indirect", "valence_top_at": "near k = (0.25, 0.37, 1)", "conduction_bottom_at": "near k = (0.12, 0.12, 0.75)", "least_direct_gap_eV": 2.57, "least_direct_gap_at": "near k = (0.3, 0.3, 0)", "band_gap_with_spin_orbit_eV": 1.54, "least_direct_gap_with_spin_orbit_eV": 1.72}, "structure": {"cell": {"a": 5.142, "c": 32.846}, "sites": [["Cs", "6c", 0, 0, 0.124], ["Pb", "6c", 0, 0, 0.2892], ["Se", "6c", 0, 0, 0.3829], ["F", "6c", 0, 0, 0.2128]], "relaxed_in": "r²SCAN+rVV10", "starting_structure": "a calculated one from the Alexandria database"}, "ground_state": {"method": "r²SCAN+rVV10", "program": "dft", "energy_above_hull_meV_per_atom": 90, "band_gap_eV": 1.86, "band_gap_with_spin_orbit_eV": 1.3, "magnetic_order": "none"}, "run_times": {"this_property": ["HSE06 single point with band energies, 2 runs (8 atoms, bands at 5 k-points): 11 s (16 k-points) and 41 s (49 k-points) on 16 vCPUs (Intel Xeon).", "HSE06+SOC single point with band energies (8 atoms, 16 k-points, bands at 5 k-points): 5.0 min on 16 vCPUs (Intel Xeon).", "Together these used 94 vCPU-minutes."]}}